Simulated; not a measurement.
{"formula": "CaFeBN", "space_group": "P4/nmm", "property": "magnetic ground state among collinear orders", "method": {"name": "r²SCAN", "program": "dft", "known_error": "On metals of V to Ni other than oxides and halides in our tests, it told rightly whether a magnet has a net moment or is an antiferromagnet in 82 of 96, made strong magnets' net moments 14% too large on average, and gave moments to 13 of 22 that have no magnetic order. Its competing phases and elements may have used any of our builds. Put on one zero, their energies agreed within 0.13 meV per atom in nine of ten, but about one magnetic run in fifty ended in another state."}, "notes": ["The moments are spins alone, and a site's is that within a sphere whose radius is about 0.4 of its atom's shortest bond.", "Moments that are too large can reverse the polarisation's sign, as they do in iron.", "In our tests r²SCAN made most magnetic metals' net moments too large, a few by over half. A weak moment can be several times too large, and even a large one may not be real."], "caution": "Some of these results are doubtful; see the notes after them.", "values": {"magnetic_order": "ferromagnetic", "kind_of_order_is_decided_in_this_method": true, "net_moment_μB_per_formula_unit": 1.98, "magnetisation_T": 0.48, "site_moments_μB": {"Ca": -0.03, "Fe": 2.28, "B": -0.03}, "spin_polarisation_at_fermi_level_percent": -64, "list_of_orders": [{"order": "parallel spins", "energy_meV_per_magnetic_atom": 0}, {"order": "spins opposed in none of the Fe–Fe pairs at 2.46 Å, none at 3.48 Å and all at 8.02 Å", "energy_meV_per_magnetic_atom": 16.1}, {"order": "spins opposed in 1/4 of the Fe–Fe pairs at 2.46 Å, half at 3.48 Å and all at 8.02 Å", "energy_meV_per_magnetic_atom": 46}, {"order": "spins opposed in half of the Fe–Fe pairs at 2.46 Å, half at 3.48 Å and none at 8.02 Å", "energy_meV_per_magnetic_atom": 143}, {"order": "spins opposed in all of the Fe–Fe pairs at 2.46 Å, none at 3.48 Å and none at 8.02 Å", "energy_meV_per_magnetic_atom": 392}]}, "structure": {"origin_choice": 2, "cell": {"a": 3.475, "c": 8.02}, "sites": [["Ca", "2c", 0.25, 0.25, 0.346], ["Fe", "2a", 0.75, 0.25, 0], ["B", "2c", 0.25, 0.25, 0.8222], ["N", "2c", 0.25, 0.25, 0.6519]], "relaxed_in": "r²SCAN", "starting_structure": "a calculated one from the Alexandria database"}, "ground_state": {"method": "r²SCAN", "program": "dft", "energy_above_hull_meV_per_atom": 95}, "notes_on_the_results": {"notes": ["By their coarse meshes of k-points, the list's energies can be several meV off.", "The polarisation is averaged over about 0.1 eV, and is negative since it favours the minority spin.", "This is the lowest state found from 16 collinear starts. The list's distances and energies, per Fe, are from rougher runs with fewer k-points, on the structure relaxed from parallel spins. With the two compared states relaxed and with the full k-points, the best other state lies 12.6 meV per Fe higher. The list leaves out further states, from +145 up.", "Without a U, r²SCAN may turn an insulating nitride with moments into a metal: in our tests HSE06 opened a gap of over 0.3 eV in 12 of 40 such metals."]}}